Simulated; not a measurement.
{"formula": "KV2Br8", "space_group": "C2/m", "property": "magnetic ground state among collinear orders", "method": {"name": "r²SCAN+U+rVV10 (U = 1 eV on V)", "program": "dft", "known_error": "On oxides and halides with a U in our tests, it told rightly whether a magnet has a net moment or is an antiferromagnet in 158 of 184, missed measured ordered moments by 0.3 μB on average, and gave an order to 10 of 11 that really have none. Its competing phases and elements may have used any of our builds. Put on one zero, their energies agreed within 0.13 meV per atom in nine of ten, but about one magnetic run in fifty ended in another state."}, "notes": ["The moments are spins alone, and a site's is that within a sphere whose radius is about 0.4 of its atom's shortest bond.", "A label such as Br1 counts that element's sites, in the structure's order.", "The polarisation is averaged over about 0.1 eV."], "caution": "Some of these results are doubtful; see the notes after them.", "values": {"magnetic_order": "ferromagnetic", "kind_of_order_is_decided_in_this_method": true, "net_moment_μB_per_formula_unit": 3.0, "magnetisation_T": 0.091, "site_moments_μB": {"V": 1.47, "Br1": -0.03, "Br2": -0.05, "Br3": -0.04}, "spin_polarisation_at_fermi_level_percent": 100, "whole_band_gap_of_the_insulating_spin_eV": 3.68, "list_of_orders": [{"order": "parallel spins", "energy_meV_per_magnetic_atom": 0}, {"order": "spins opposed in none of the V–V pairs at 5.20 Å, all at 5.40 Å and none at 6.14 Å", "energy_meV_per_magnetic_atom": 9.4}, {"order": "spins opposed in none of the V–V pairs at 5.20 Å, none at 5.40 Å and all at 6.14 Å", "energy_meV_per_magnetic_atom": 9.5}, {"order": "spins opposed in half of the V–V pairs at 5.20 Å, none at 5.40 Å and half at 6.14 Å", "energy_meV_per_magnetic_atom": 9.9}, {"order": "spins opposed in all of the V–V pairs at 5.20 Å, none at 5.40 Å and none at 6.14 Å", "energy_meV_per_magnetic_atom": 12.1}]}, "structure": {"cell": {"a": 13.236, "b": 7.452, "c": 8.162, "beta": 106.41}, "sites": [["K", "2a", 0, 0, 0], ["V", "4i", 0.2036, 0, 0.6884], ["Br", "4i", 0.1577, 0, 0.3907], ["Br", "4i", 0.3857, 0, 0.8047], ["Br", "8j", 0.1319, 0.2515, 0.7849]], "relaxed_in": "r²SCAN+U+rVV10 (U = 1 eV on V)", "starting_structure": "a calculated one from the Alexandria database"}, "ground_state": {"method": "r²SCAN+U+rVV10", "program": "dft", "energy_above_hull_meV_per_atom": 110}, "notes_on_the_results": {"notes": ["By their coarse meshes of k-points, the list's energies can be several meV off.", "The crystal's relaxation moved far from the starting structure.", "This is the lowest state found from 16 collinear starts. The list's distances and energies, per V, are from rougher runs with fewer k-points, on the structure relaxed from parallel spins. With the two compared states relaxed and with the full k-points, the best other state lies 8.9 meV per V higher. The list leaves out further states, from +14.2 up.", "The electrons with a U may settle in several states, and this is the lowest that a search found in this cell.", "The ground state's Fermi level lies about 0.2 eV below a gap of about 1.2 eV, with 1 hole between them for every 11 atoms. It is a half-metal, with its gap in the minority spin.", "The crystal comes out as a metal with its U, which suits insulators: a U favours moments, and an order of charges or orbitals that would open a gap can be missed."]}}